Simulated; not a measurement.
{"formula": "Pd4Pt3Au", "space_group": "C2/m", "property": "electric field gradients and quadrupole couplings", "method": {"name": "r²SCAN", "program": "our DFT code", "known_error": "These runs use our DFT code's usual PAW data, as the ground state did."}, "notes": ["The gradients are for atoms at rest. Vzz is the tensor's principal value of largest size. A coupling is the size of eQVzz/h, for the isotope's tabulated quadrupole moment Q (Stone, IAEA, INDC(NDS)-0833, 2021). A site's number counts its element's sites in the structure's order.", "Spin–orbit coupling is left out, which can move the gradients at and beside Pt and Au. In our tests it moved some heavy elements' by next to nothing, and Bi's in Bi₂Se₃ by over half.", "The gradients are those of the magnetic state, whose order, uneven filling of the orbitals or slight distortion can give a site a gradient or an asymmetry that the structure's symmetry forbids. Where it makes a site's atoms differ, the largest is given. An NQR line leaves out the hyperfine field of that order, which would split it."], "caution": "Some of these results are doubtful; see the notes after them.", "structure": {"cell": {"a": 8.855, "b": 3.924, "c": 7.9, "beta": 116.42}, "sites": [["Pd", "4i", 0.2474, 0, 0.8753], ["Pd", "4i", 0.2504, 0, 0.3738], ["Pt", "2a", 0, 0, 0], ["Pt", "4i", 0.4981, 0, 0.7571], ["Au", "2c", 0, 0, 0.5]], "relaxed_in": "r²SCAN", "starting_structure": "a calculated one from the Alexandria database"}, "values": {"sites": {"Pd1": {"Vzz_1e21_V_per_m2": 1.45, "asymmetry": 0.74, "isotope": "105Pd", "quadrupole_coupling_size_MHz": 23.2, "highest_NQR_line_MHz": 6.41}, "Pd2": {"Vzz_1e21_V_per_m2": 0.84, "asymmetry": 0.18, "isotope": "105Pd", "quadrupole_coupling_size_MHz": 13.4, "highest_NQR_line_MHz": 3.98}, "Pt1": {"Vzz_1e21_V_per_m2": -1.85, "asymmetry": 0.61}, "Pt2": {"Vzz_1e21_V_per_m2": 1.12, "asymmetry": 0.4}, "Au": {"Vzz_1e21_V_per_m2": -0.65, "asymmetry": 0.14, "Vzz_axis": "towards a neighbouring Pd", "isotope": "197Au", "quadrupole_coupling_size_MHz": 8.58, "highest_NQR_line_MHz": 4.3}}}, "ground_state": {"method": "r²SCAN", "program": "our DFT code", "energy_above_hull_meV_per_atom": 32, "magnetic_order": "ferromagnetic", "kind_of_order_is_decided_in_this_method": false}, "notes_on_the_results": {"notes": ["At Au, a coarser mesh of k-points changes the gradient by 13%.", "By Löwdin's projections in our DFT code, Au's d orbitals hold 9.68 electrons, and dxy + dx²−y² − (dxz + dyz)/2 − dz² is −0.01, with z along the axis of Vzz. These counts move charge from anions to cations, so they compare only between sites with like neighbours, and to about 0.03 electron. A positive imbalance makes Vzz more positive, but uneven p orbitals, which aren't counted, often outweigh it.", "The gradient at Pd1, Pd2, Pt1 and Pt2 is what is left of large parts that cancel. In our repeats of gradients over 0.3 × 10²¹ V/m² that passed our other checks, our DFT code's and VASP's sizes differed by over a quarter at 3 of 36 sites of Pd.", "The gradient at Au is less sure than the known error says. Those of linear gold(I) were 11 to 38% too small, and those of square-planar gold(III) up to 1.9 mm/s off, most of all where the measured one is near zero.", "At Pd1, Pd2, Pt1 and Pt2, a coarser mesh of k-points may change the gradient by up to a quarter, or by 0.04 × 10²¹ V/m² where it is small.", "We haven't compared a gradient at Pt1 and Pt2 with measurement, so the known error doesn't cover it.", "The remaining notes are on the crystal's structure and ground state.", "The magnetic order is undecided, since the lowest states are too close to rank with confidence. DFT often gives a metal weak moments that the real one lacks, so this one's may not be real.", "The moments vanish in a run with spin–orbit coupling, so the magnetic order that is given may exist only without it."]}, "run_times": {"this_property": ["Our DFT code, r²SCAN single point with electric field gradients (8 atoms, 3,630 k-points, spin-polarised): 2.6 min on 16 vCPUs (Intel Xeon).", "Our DFT code, r²SCAN single point with electric field gradients on a coarser k-mesh as a check (8 atoms, 1,512 k-points, spin-polarised): 2.0 min on 16 vCPUs (Intel Xeon).", "Our DFT code, r²SCAN single point (8 atoms, 800 k-points, spin-polarised): 53 s on 16 vCPUs (AMD EPYC).", "Together these used 87 vCPU-minutes."]}}